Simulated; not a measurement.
{"formula": "Bi4(P2Se6)3", "space_group": "P-1", "property": "point defect", "of": {"defect": "P vacancy", "site": ["P", "2i", 0.0525, 0.1647, 0.7716]}, "method": {"name": "r²SCAN+rVV10 supercell at one k-point, searched from several starting structures in PBEsol, corrected for its size, and set against HSE06's band edges", "program": "VASP 6.6.1, with our DFT code for the band edges and the permittivity, and pydefect 0.10.1 for the correction", "known_error": "This sort of defect wasn't checked systematically, but donors' levels deeper than 0.1 eV were 0.4 eV from measured ones on average, and anion vacancies' 0.6 eV; formation energies were 0.5 eV off for Schottky and Frenkel pairs, nearly all in halides, and a like calculation of neutral oxygen vacancies was 0.8 eV off."}, "notes": ["The remaining notes are on the crystal's structure and ground state.", "Without spin–orbit coupling, the gap in r²SCAN+rVV10 of a compound of Pb, Bi or Po can be far wider than the real one, as it is in PbTe and Bi₂Te₃.", "With spin–orbit coupling a gap in r²SCAN+rVV10 is usually too narrow, so it needn't be nearer the real one than the gap without."], "caution": "Some of these results are doubtful; see the notes after them.", "values": {"host_band_gap_eV": 2.04, "stable_charges": null, "transition_levels": [{"charges": "+3/+2", "above_valence_band_eV": null, "below_conduction_band_eV": null}], "formation_energy_with_fermi_level_at_valence_band_top_eV": {"+3": 0.0, "+2": null}, "formation_energy_with_fermi_level_in_mid_gap_eV": null, "growth_for_these_energies": {"favours_the_defect": "most", "chemical_potentials_from_elements_at_0_K_eV": {"P": -0.42}, "in_equilibrium_with": ["elemental Se", "solid Bi₂Se₃ from the Materials Project"]}, "opposite_growth": {"chemical_potentials_from_elements_at_0_K_eV": {"P": 0.0}, "in_equilibrium_with": ["elemental P"], "adds_to_formation_energy_eV": 0.42}}, "structure": {"cell": {"a": 6.796, "b": 12.261, "c": 17.899, "alpha": 93.81, "beta": 90.43, "gamma": 91.58}, "sites": [["Bi", "2i", 0.0211, 0.1001, 0.1128], ["Bi", "2i", 0.0664, 0.4673, 0.8108], ["Bi", "2i", 0.4317, 0.9721, 0.3103], ["Bi", "2i", 0.4704, 0.6053, 0.6158], ["P", "2i", 0.0525, 0.1647, 0.7716], ["P", "2i", 0.0611, 0.4894, 0.4423], ["P", "2i", 0.0732, 0.8248, 0.113], ["P", "2i", 0.4278, 0.4131, 0.1512], ["P", "2i", 0.4308, 0.0792, 0.4872], ["P", "2i", 0.4523, 0.7468, 0.8197], ["Se", "2i", 0.1168, 0.9888, 0.7494], ["Se", "2i", 0.1203, 0.3179, 0.4193], ["Se", "2i", 0.1432, 0.6553, 0.0835], ["Se", "2i", 0.155, 0.3782, 0.0861], ["Se", "2i", 0.1593, 0.4362, 0.6271], ["Se", "2i", 0.1725, 0.7771, 0.3009], ["Se", "2i", 0.1651, 0.0294, 0.4216], ["Se", "2i", 0.1677, 0.1043, 0.9519], ["Se", "2i", 0.1986, 0.7008, 0.7463], ["Se", "2i", 0.3009, 0.1887, 0.244], ["Se", "2i", 0.3144, 0.2706, 0.779], ["Se", "2i", 0.3273, 0.9396, 0.114], ["Se", "2i", 0.3344, 0.5949, 0.446], ["Se", "2i", 0.3514, 0.8501, 0.5869], ["Se", "2i", 0.3552, 0.5102, 0.9203], ["Se", "2i", 0.3643, 0.1668, 0.5938], ["Se", "2i", 0.3753, 0.5095, 0.258], ["Se", "2i", 0.3886, 0.8322, 0.9267]], "relaxed_in": "r²SCAN+rVV10", "starting_structure": "a measured one from the Crystallography Open Database"}, "ground_state": {"method": "r²SCAN+rVV10", "program": "our DFT code", "energy_above_hull_meV_per_atom": 0, "magnetic_order": "none"}, "notes_on_the_results": {"notes": ["Charges from +3 to −1 were calculated, in a supercell of 112 atoms whose images lie 13.6 Å apart. There, at one mean-value k-point, away from Γ, VASP relaxed 17 defect structures with PBEsol, and then, with r²SCAN+rVV10, the best at each charge that the defect held. A relaxation stops, often at its first step in the second functional, once it is predicted to gain under 4 meV more in the first or 8 meV in the second, and that gain is counted. One that runs out of steps may have up to 50 meV left. The size correction (after Kumagai and Oba) uses a static permittivity of 22 to 40 by axis. Of three sites it is on the one that is lowest at a charge of +1, by 0.07 and 0.17 eV in PBEsol. Its other charges were started only there, and on another site its levels may differ. Of the six sites that P has, only three were calculated.", "Aligned by the mean electrostatic potential, HSE06's valence-band top lies 0.26 eV below r²SCAN+rVV10's, and its conduction-band bottom 0.15 eV above r²SCAN+rVV10's, whose gap is 1.63 eV with the supercell's settings. These values leave out spin–orbit coupling, which narrows the ground state's gap by 0.39 eV. Unless it is said below, a deep level stays put while those edges move, so its depth changes by that edge's shift.", "The level (+3/+2) isn't settled: at a charge of +2, the search for a trapped electron found only one that has at most a quarter of its orbital on any one atom, and whose depth this method can't give. Such a carrier can still be a small polaron that one atom shares with its neighbours. By r²SCAN or r²SCAN+rVV10, with the self-interaction taken out, most that we examined had over two thirds of their orbital on seven atoms. Whatever that state's energy, the charges +3 and +1 cross 0.03 eV above the valence-band top and 2.02 eV below the conduction-band bottom.", "At a charge of +1, one Se atom nearby moves 1.9 Å, into the empty site, and then has 2 Se at 2.35 to 2.40 Å and 1 P at 2.39 Å. At a charge of +3, one Se atom nearby moves 2.2 Å, and then has 2 Se at 2.36 to 2.46 Å, while one other Se atom moves 1.9 Å towards the site, and 7 atoms have between them formed 1 P–Se bond of 2.33 Å, 3 Se–Se bonds of 2.36 to 2.46 Å and 1 Bi–Se bond of 2.94 Å. At a charge of −1, one Se atom nearby moves 1.5 Å towards the site, and then has 1 Se at 2.34 Å and 1 P at 2.35 Å, and 5 atoms have between them formed 1 Se–Se bond of 2.34 Å, 1 P–Se bond of 2.35 Å and 1 Bi–Se bond of 2.86 Å.", "These further numbers aren't settled. States at a charge of +2 and 0 aren't counted, since a carrier might trap itself more deeply. If they are counted, then by r²SCAN+rVV10's own states, at +3, +2, +1, 0 and −1, the metastable (+3/+2) lies 0.79 eV below the conduction-band bottom, and the metastable (+1/0) lies 0.72 eV below the conduction-band bottom. At a charge of +2 the search for a trapped electron found one that is bound by 1.16 eV, but only 24% of it lies on its leading atom. The distortion that traps the electron costs 0.56 eV, so that its light would peak at 0.33 eV.", "A separate search, for the crystal's doping limits, found this defect lower, with a formation energy at the valence-band top of 3.91 eV at a charge of −2, 5.24 eV at −3, 6.60 eV at −4 and 7.76 eV at −5, though perhaps on another site. So a stable charge or a level may be missing or wrong here. Whether a charge more negative than +2 is stable isn't known, since that turns on an energy that this method can't give.", "These numbers aren't settled, and are only for information. The charges that came out stable are +3, +1 and −1. With the Fermi level at the valence-band top, the formation energy came out at 1.91 eV or less at a charge of +2, 0.05 eV at +1 and 2.19 eV at −1. A bound isn't a run's energy, but that of the next charge with a weakly bound carrier added. Counted from the valence-band top, the runs put the level (+3/+1) at 0.03 eV and the level (+1/−1) at 1.07 eV. In mid-gap the formation energy came out at 1.08 eV.", "At a charge of +1 it has in effect become Se on P's site beside a vacancy of Se. No barrier to that change was calculated, so a plain vacancy may persist, with other levels. Only the nearest neighbours are listed, so longer bonds may be left out.", "Another form of this crystal is 1 meV per atom lower, so this one may be unstable to a distortion that this supercell can't hold.", "The remaining notes are on the crystal's structure and ground state.", "The ground state's band edges weren't searched for again with spin–orbit coupling, so its gap with that may be too wide."]}, "run_times": {"this_property": ["Our DFT code, r²SCAN single point, 2 runs (56 atoms): 22 s (6 k-points) and 65 s (30 k-points) on 16 vCPUs (AMD EPYC).", "Our DFT code, r²SCAN single point with band energies, 4 runs (56 atoms): from 45 s (18 k-points, bands at 4 k-points) to 2.5 min (6 k-points, bands at 70 k-points) on 16 vCPUs (AMD EPYC), summing to 6.3 min.", "Our DFT code, HSE06 single point with band energies (56 atoms, 4 k-points, bands at 3 k-points): 31 min on 32 vCPUs (AMD EPYC).", "Our DFT code, r²SCAN DFPT Γ-point phonons, permittivity and Born charges with their ground state (56 atoms, 12 k-points, further k-points of its own for the field's response): 33 min on 16 vCPUs (AMD EPYC).", "pydefect, finite-size charge corrections, 33 runs: 2 to 5 s each on 4 vCPUs, summing to 90 s.", "Its runs, timed or not, include those on the perfect crystal, and any on an element, but not those behind its hull of competing phases."]}}